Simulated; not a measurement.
{"material": "amorphous Y₀.₈B₀.₂O₁.₀₉N₀.₂₇ on GaN", "family": "amorphous insulators on GaN and silicon carbide", "design": {"channel": "GaN", "host": "Y", "guest": "B", "share": 0.2, "nitrogen": 0.2}, "what": "one periodic stack of amorphous Y₀.₈B₀.₂O₁.₀₉N₀.₂₇ and GaN(0001), with two interfaces", "formula": "Ga120Y37B9H18N134O57", "method": "Quenched from the melt with the learned potential PET-MAD, and partly relaxed in r²SCAN with the channel's inner planes held. The barriers use this stack's line-up, HSE06 edges for the channel, and dielectric-dependent PBE0 edges for the vibrating glass. The channel is two mirrored halves, whose backs are capped with hydrogen and face each other across a gap.", "check_against_measurements": {"summary": "Barriers for holes were compared with 18 photoemission values from three groups, mostly of simple oxides on GaN. A change of insulator within one group's values was 0.63 eV off, against 1.03 eV for predicting no change, but among the metal oxides alone it was hardly better than predicting no change. Barriers for electrons failed the same check (1.6 eV off, no better than no change), and oxynitrides, the interface's own dipole and the other properties are unchecked.", "properties": {"barrier for holes": {"bar": "missed, with an error in a change of 0.63 eV, where 0.5 was allowed and predicting no change gives 1.03", "least_change_taken_as_resolved": "0.65 eV"}}, "failed": {"barrier for electrons": "an error in a change of 1.63 eV, against a bar of 0.50 and 1.60 for predicting no change"}}, "known_limit": "Against 12 measured cases on GaN and SiC, ten of this method's conduction edges were within about 0.8 eV, as often high as low. MgO's was about 3 eV too low, and that of an oxide of Al and Ti 1.5 eV too high. So a change in the barrier for electrons between insulators was no better than predicting none.", "caveats": ["By our own rule, a cell is partly crystallised if its cations' strongest Bragg peak is over half a perfect crystal's. Glassy ones have 0.15 to 0.4 of it, and some lie between.", "The hybrid's gaps of these glasses can miss those of real films by about 2 eV either way. Silica's is 9.9 eV against a measured 8.9 (Afanas'ev and Stesmans, 2000), and MgO's barriers on GaN are 2.3 eV for holes and 0.1 for electrons, against a measured 1.2 and 2.8 (Supardan and colleagues, 2019)."], "quench_ps": 13.8, "partly_crystallised": false, "strongest_bragg_peak_of_the_cations": 0.174, "barriers_ev": {"electrons": 1.632, "holes": -0.152}, "r2scan_gap_at_one_k_point_ev": 1.211, "largest_force_left_ev_angstrom": 0.085, "structure_from_learned_potential": {"lattice_angstrom": [[9.567, 5.524, 0.0], [-9.567, 5.524, 0.0], [0.0, 0.0, 46.353]], "sites_fractional": [["Ga", 0.0049, 0.5038, 0.6062], ["Ga", 0.1703, 0.8361, 0.6052], ["Ga", 0.9966, 0.9955, 0.6057], ["Ga", 0.1703, 0.336, 0.6067], ["Ga", 0.3333, 0.6691, 0.6058], ["Ga", 0.328, 0.162, 0.6073], ["Ga", 0.4977, 0.4981, 0.6054], ["Ga", 0.6659, 0.8367, 0.5962], ["Ga", 0.4967, 0.0064, 0.6053], ["Ga", 0.6652, 0.3334, 0.6071], ["Ga", 0.8368, 0.6698, 0.5967], ["Ga", 0.8315, 0.1639, 0.6092], ["N", 0.1677, 0.668, 0.5912], ["N", 0.3319, 0.0009, 0.5901], ["N", 0.1626, 0.1648, 0.5927], ["N", 0.3355, 0.5038, 0.5913], ["N", 0.4994, 0.8386, 0.5916], ["N", 0.4984, 0.3319, 0.5922], ["N", 0.6668, 0.6677, 0.591], ["N", 0.8345, 0.0021, 0.5906], ["N", 0.6688, 0.1693, 0.5925], ["N", 0.8338, 0.5001, 0.5921], ["N", 0.0031, 0.8346, 0.5898], ["N", 0.9985, 0.3325, 0.5932], ["Ga", 0.1665, 0.6667, 0.5494], ["Ga", 0.3332, 0.0008, 0.549], ["Ga", 0.1673, 0.1673, 0.5501], ["Ga", 0.3327, 0.5, 0.5495], ["Ga", 0.4968, 0.834, 0.5484], ["Ga", 0.4994, 0.3318, 0.55], ["Ga", 0.6648, 0.6646, 0.5472], ["Ga", 0.8364, 0.0036, 0.5483], ["Ga", 0.6675, 0.167, 0.5502], ["Ga", 0.8334, 0.497, 0.5487], ["Ga", 0.0031, 0.836, 0.5479], ["Ga", 1.0, 0.3328, 0.5505], ["N", 0.0, 0.5, 0.5355], ["N", 0.1667, 0.8333, 0.5355], ["N", 0.0, 0.0, 0.5355], ["N", 0.1667, 0.3333, 0.5355], ["N", 0.3333, 0.6667, 0.5355], ["N", 0.3333, 0.1667, 0.5355], ["N", 0.5, 0.5, 0.5355], ["N", 0.6667, 0.8333, 0.5355], ["N", 0.5, 0.0, 0.5355], ["N", 0.6667, 0.3333, 0.5355], ["N", 0.8333, 0.6667, 0.5355], ["N", 0.8333, 0.1667, 0.5355], ["Ga", 0.0, 0.5, 0.4932], ["Ga", 0.1667, 0.8333, 0.4932], ["Ga", 0.0, 0.0, 0.4932], ["Ga", 0.1667, 0.3333, 0.4932], ["Ga", 0.3333, 0.6667, 0.4932], ["Ga", 0.3333, 0.1667, 0.4932], ["Ga", 0.5, 0.5, 0.4932], ["Ga", 0.6667, 0.8333, 0.4932], ["Ga", 0.5, 0.0, 0.4932], ["Ga", 0.6667, 0.3333, 0.4932], ["Ga", 0.8333, 0.6667, 0.4932], ["Ga", 0.8333, 0.1667, 0.4932], ["N", 0.1667, 0.6667, 0.4794], ["N", 0.3333, 1.0, 0.4794], ["N", 0.1667, 0.1667, 0.4794], ["N", 0.3333, 0.5, 0.4794], ["N", 0.5, 0.8333, 0.4794], ["N", 0.5, 0.3333, 0.4794], ["N", 0.6667, 0.6667, 0.4794], ["N", 0.8333, 1.0, 0.4794], ["N", 0.6667, 0.1667, 0.4794], ["N", 0.8333, 0.5, 0.4794], ["N", 0.0, 0.8333, 0.4794], ["N", 1.0, 0.3333, 0.4794], ["Ga", 0.1667, 0.6667, 0.4372], ["Ga", 0.3333, 1.0, 0.4372], ["Ga", 0.1667, 0.1667, 0.4372], ["Ga", 0.3333, 0.5, 0.4372], ["Ga", 0.5, 0.8333, 0.4372], ["Ga", 0.5, 0.3333, 0.4372], ["Ga", 0.6667, 0.6667, 0.4372], ["Ga", 0.8333, 1.0, 0.4372], ["Ga", 0.6667, 0.1667, 0.4372], ["Ga", 0.8333, 0.5, 0.4372], ["Ga", 0.0, 0.8333, 0.4372], ["Ga", 1.0, 0.3333, 0.4372], ["N", 0.0, 0.5, 0.4234], ["N", 0.1667, 0.8333, 0.4234], ["N", 0.0, 0.0, 0.4234], ["N", 0.1667, 0.3333, 0.4234], ["N", 0.3333, 0.6667, 0.4234], ["N", 0.3333, 0.1667, 0.4234], ["N", 0.5, 0.5, 0.4234], ["N", 0.6667, 0.8333, 0.4234], ["N", 0.5, 0.0, 0.4234], ["N", 0.6667, 0.3333, 0.4234], ["N", 0.8333, 0.6667, 0.4234], ["N", 0.8333, 0.1667, 0.4234], ["Ga", 0.0, 0.5, 0.3812], ["Ga", 0.1667, 0.8333, 0.3812], ["Ga", 0.0, 0.0, 0.3812], ["Ga", 0.1667, 0.3333, 0.3812], ["Ga", 0.3333, 0.6667, 0.3812], ["Ga", 0.3333, 0.1667, 0.3812], ["Ga", 0.5, 0.5, 0.3812], ["Ga", 0.6667, 0.8333, 0.3812], ["Ga", 0.5, 0.0, 0.3812], ["Ga", 0.6667, 0.3333, 0.3812], ["Ga", 0.8333, 0.6667, 0.3812], ["Ga", 0.8333, 0.1667, 0.3812], ["N", 0.1667, 0.6667, 0.3674], ["N", 0.3333, 1.0, 0.3674], ["N", 0.1667, 0.1667, 0.3674], ["N", 0.3333, 0.5, 0.3674], ["N", 0.5, 0.8333, 0.3674], ["N", 0.5, 0.3333, 0.3674], ["N", 0.6667, 0.6667, 0.3674], ["N", 0.8333, 1.0, 0.3674], ["N", 0.6667, 0.1667, 0.3674], ["N", 0.8333, 0.5, 0.3674], ["N", 0.0, 0.8333, 0.3674], ["N", 1.0, 0.3333, 0.3674], ["H", 0.3333, 1.0, 0.3454], ["H", 0.1667, 0.1667, 0.3454], ["H", 0.3333, 0.5, 0.3454], ["H", 0.5, 0.8333, 0.3454], ["H", 0.6667, 0.6667, 0.3454], ["H", 0.6667, 0.1667, 0.3454], ["H", 0.8333, 0.5, 0.3454], ["H", 0.0, 0.8333, 0.3454], ["H", 1.0, 0.3333, 0.3454], ["Ga", 0.0152, 0.5051, 0.9964], ["Ga", 0.171, 0.8386, 0.9946], ["Ga", 0.9934, 0.9982, 0.9992], ["Ga", 0.1646, 0.328, 0.0003], ["Ga", 0.3294, 0.6613, 0.0095], ["Ga", 0.3316, 0.1653, 0.9986], ["Ga", 0.5054, 0.5015, 0.0009], ["Ga", 0.668, 0.8331, 0.9996], ["Ga", 0.4998, 0.9941, 0.0012], ["Ga", 0.667, 0.3287, 0.0003], ["Ga", 0.8413, 0.6594, 0.0008], ["Ga", 0.8297, 0.1692, 0.9977], ["N", 0.1687, 0.6748, 0.0148], ["N", 0.3341, 0.0006, 0.0126], ["N", 0.1658, 0.1628, 0.0136], ["N", 0.334, 0.4952, 0.0144], ["N", 0.5006, 0.8275, 0.0151], ["N", 0.4998, 0.3316, 0.0131], ["N", 0.6736, 0.6677, 0.0134], ["N", 0.8288, 0.0025, 0.0134], ["N", 0.6635, 0.1617, 0.0145], ["N", 0.8396, 0.4916, 0.0134], ["N", 0.0038, 0.8334, 0.0124], ["N", 0.0005, 0.3323, 0.0129], ["Ga", 0.1637, 0.668, 0.0567], ["Ga", 0.3324, 0.9995, 0.0551], ["Ga", 0.1666, 0.1655, 0.0557], ["Ga", 0.3332, 0.497, 0.0573], ["Ga", 0.5023, 0.8349, 0.0574], ["Ga", 0.4999, 0.332, 0.0557], ["Ga", 0.6684, 0.6675, 0.0558], ["Ga", 0.8333, 0.0013, 0.0555], ["Ga", 0.6672, 0.1663, 0.0561], ["Ga", 0.8344, 0.4983, 0.0555], ["Ga", 0.0015, 0.8339, 0.055], ["Ga", 0.9992, 0.3333, 0.0552], ["N", 0.0, 0.5, 0.0698], ["N", 0.1667, 0.8333, 0.0698], ["N", 0.0, 0.0, 0.0698], ["N", 0.1667, 0.3333, 0.0698], ["N", 0.3333, 0.6667, 0.0698], ["N", 0.3333, 0.1667, 0.0698], ["N", 0.5, 0.5, 0.0698], ["N", 0.6667, 0.8333, 0.0698], ["N", 0.5, 0.0, 0.0698], ["N", 0.6667, 0.3333, 0.0698], ["N", 0.8333, 0.6667, 0.0698], ["N", 0.8333, 0.1667, 0.0698], ["Ga", 0.0, 0.5, 0.1121], ["Ga", 0.1667, 0.8333, 0.1121], ["Ga", 0.0, 0.0, 0.1121], ["Ga", 0.1667, 0.3333, 0.1121], ["Ga", 0.3333, 0.6667, 0.1121], ["Ga", 0.3333, 0.1667, 0.1121], ["Ga", 0.5, 0.5, 0.1121], ["Ga", 0.6667, 0.8333, 0.1121], ["Ga", 0.5, 0.0, 0.1121], ["Ga", 0.6667, 0.3333, 0.1121], ["Ga", 0.8333, 0.6667, 0.1121], ["Ga", 0.8333, 0.1667, 0.1121], ["N", 0.1667, 0.6667, 0.1259], ["N", 0.3333, 1.0, 0.1259], ["N", 0.1667, 0.1667, 0.1259], ["N", 0.3333, 0.5, 0.1259], ["N", 0.5, 0.8333, 0.1259], ["N", 0.5, 0.3333, 0.1259], ["N", 0.6667, 0.6667, 0.1259], ["N", 0.8333, 1.0, 0.1259], ["N", 0.6667, 0.1667, 0.1259], ["N", 0.8333, 0.5, 0.1259], ["N", 0.0, 0.8333, 0.1259], ["N", 1.0, 0.3333, 0.1259], ["Ga", 0.1667, 0.6667, 0.1681], ["Ga", 0.3333, 1.0, 0.1681], ["Ga", 0.1667, 0.1667, 0.1681], ["Ga", 0.3333, 0.5, 0.1681], ["Ga", 0.5, 0.8333, 0.1681], ["Ga", 0.5, 0.3333, 0.1681], ["Ga", 0.6667, 0.6667, 0.1681], ["Ga", 0.8333, 1.0, 0.1681], ["Ga", 0.6667, 0.1667, 0.1681], ["Ga", 0.8333, 0.5, 0.1681], ["Ga", 0.0, 0.8333, 0.1681], ["Ga", 1.0, 0.3333, 0.1681], ["N", 0.0, 0.5, 0.1819], ["N", 0.1667, 0.8333, 0.1819], ["N", 0.0, 0.0, 0.1819], ["N", 0.1667, 0.3333, 0.1819], ["N", 0.3333, 0.6667, 0.1819], ["N", 0.3333, 0.1667, 0.1819], ["N", 0.5, 0.5, 0.1819], ["N", 0.6667, 0.8333, 0.1819], ["N", 0.5, 0.0, 0.1819], ["N", 0.6667, 0.3333, 0.1819], ["N", 0.8333, 0.6667, 0.1819], ["N", 0.8333, 0.1667, 0.1819], ["Ga", 0.0, 0.5, 0.2241], ["Ga", 0.1667, 0.8333, 0.2241], ["Ga", 0.0, 0.0, 0.2241], ["Ga", 0.1667, 0.3333, 0.2241], ["Ga", 0.3333, 0.6667, 0.2241], ["Ga", 0.3333, 0.1667, 0.2241], ["Ga", 0.5, 0.5, 0.2241], ["Ga", 0.6667, 0.8333, 0.2241], ["Ga", 0.5, 0.0, 0.2241], ["Ga", 0.6667, 0.3333, 0.2241], ["Ga", 0.8333, 0.6667, 0.2241], ["Ga", 0.8333, 0.1667, 0.2241], ["N", 0.1667, 0.6667, 0.2379], ["N", 0.3333, 1.0, 0.2379], ["N", 0.1667, 0.1667, 0.2379], ["N", 0.3333, 0.5, 0.2379], ["N", 0.5, 0.8333, 0.2379], ["N", 0.5, 0.3333, 0.2379], ["N", 0.6667, 0.6667, 0.2379], ["N", 0.8333, 1.0, 0.2379], ["N", 0.6667, 0.1667, 0.2379], ["N", 0.8333, 0.5, 0.2379], ["N", 0.0, 0.8333, 0.2379], ["N", 1.0, 0.3333, 0.2379], ["H", 0.3333, 1.0, 0.2599], ["H", 0.1667, 0.1667, 0.2599], ["H", 0.3333, 0.5, 0.2599], ["H", 0.5, 0.8333, 0.2599], ["H", 0.6667, 0.6667, 0.2599], ["H", 0.6667, 0.1667, 0.2599], ["H", 0.8333, 0.5, 0.2599], ["H", 0.0, 0.8333, 0.2599], ["H", 1.0, 0.3333, 0.2599], ["O", 0.6645, 0.9876, 0.7004], ["Y", 0.8515, 0.5367, 0.6761], ["O", 0.1839, 0.0137, 0.7397], ["O", 0.956, 0.0009, 0.7016], ["O", 0.1994, 0.1937, 0.9017], ["N", 0.1928, 0.8523, 0.9527], ["O", 0.9908, 0.548, 0.7555], ["Y", 0.4521, 0.5364, 0.8603], ["N", 0.5005, 0.5294, 0.8126], ["Y", 0.3662, 0.5427, 0.6722], ["N", 0.5159, 0.8615, 0.7404], ["N", 0.0943, 0.5441, 0.9586], ["Y", 0.7019, 0.6741, 0.9405], ["O", 0.7758, 0.7556, 0.7547], ["N", 0.8072, 0.192, 0.9566], ["N", 0.895, 0.0785, 0.7879], ["O", 0.6011, 0.812, 0.7979], ["Y", 0.1036, 0.9911, 0.9317], ["O", 0.5659, 0.7435, 0.6986], ["Y", 0.9662, 0.9894, 0.7493], ["Y", 0.1323, 0.2568, 0.8057], ["O", 0.1119, 0.2421, 0.7497], ["Y", 0.3384, 0.8334, 0.8707], ["B", 0.0243, 0.9073, 0.8178], ["O", 0.2968, 0.0044, 0.8957], ["Y", 0.3118, 0.2563, 0.7414], ["Y", 0.4251, 0.0634, 0.9342], ["O", 0.6805, 0.509, 0.7026], ["Y", 0.8104, 0.7885, 0.8763], ["O", 0.6561, 0.1872, 0.9174], ["N", 0.8113, 0.2503, 0.7691], ["B", 0.1824, 0.3023, 0.8858], ["O", 0.5177, 0.1328, 0.7924], ["O", 0.8378, 0.6208, 0.9617], ["O", 0.5141, 0.5136, 0.6445], ["O", 0.0343, 0.6214, 0.838], ["O", 0.4816, 0.0294, 0.6448], ["O", 0.0405, 0.8891, 0.7882], ["O", 0.9511, 0.9323, 0.643], ["O", 0.638, 0.2857, 0.9603], ["Y", 0.5557, 0.1301, 0.8381], ["Y", 0.1377, 0.4538, 0.7432], ["B", 0.5771, 0.8609, 0.7133], ["O", 0.493, 0.9538, 0.9622], ["Y", 0.2729, 0.1278, 0.8618], ["O", 0.4699, 0.8814, 0.9082], ["Y", 0.3769, 0.6219, 0.7956], ["N", 0.0275, 0.7431, 0.6958], ["B", 0.4108, 0.0897, 0.6585], ["O", 0.6172, 0.6011, 0.8966], ["O", 0.2751, 0.4449, 0.8994], ["O", 0.4541, 0.1268, 0.6874], ["O", 0.4983, 0.2875, 0.8554], ["O", 0.0118, 0.5184, 0.6463], ["Y", 0.7384, 0.6937, 0.801], ["Y", 0.6721, 0.1644, 0.6776], ["O", 0.3196, 0.9768, 0.8364], ["O", 0.3474, 0.6934, 0.6448], ["Y", 0.9299, 0.4378, 0.8061], ["Y", 0.9989, 0.6445, 0.9297], ["O", 0.276, 0.7703, 0.7215], ["Y", 0.6141, 0.0052, 0.7796], ["O", 0.9297, 0.7965, 0.9141], ["Y", 0.7941, 0.9371, 0.6717], ["O", 0.8034, 0.9774, 0.892], ["N", 0.9365, 0.7883, 0.8349], ["O", 0.0911, 0.0416, 0.8288], ["O", 0.6794, 0.3503, 0.647], ["B", 0.8718, 0.1783, 0.7776], ["O", 0.3262, 0.6387, 0.8479], ["Y", 0.8511, 0.1435, 0.8567], ["O", 0.1879, 0.681, 0.8998], ["Y", 0.0088, 0.3401, 0.6696], ["O", 0.3222, 0.1648, 0.9569], ["N", 0.8248, 0.1346, 0.6492], ["O", 0.1748, 0.326, 0.9605], ["Y", 0.3449, 0.3581, 0.9359], ["N", 0.7709, 0.2908, 0.8487], ["O", 0.6567, 0.7704, 0.8439], ["B", 0.3742, 0.8233, 0.7433], ["O", 0.1759, 0.5079, 0.6953], ["O", 0.0123, 0.3199, 0.8325], ["O", 0.3057, 0.2146, 0.7894], ["O", 0.652, 0.8206, 0.9594], ["O", 0.3847, 0.3976, 0.7028], ["Y", 0.1047, 0.4931, 0.8686], ["O", 0.2386, 0.3155, 0.8557], ["Y", 0.0886, 0.7652, 0.7411], ["Y", 0.2832, 0.0048, 0.7906], ["Y", 0.1086, 0.9601, 0.6757], ["O", 0.9274, 0.4456, 0.905], ["O", 0.545, 0.3816, 0.7524], ["Y", 0.5777, 0.5896, 0.7329], ["O", 0.8403, 0.5959, 0.8658], ["Y", 0.3087, 0.7362, 0.9417], ["N", 0.8416, 0.3566, 0.6998], ["O", 0.3254, 0.8411, 0.7704], ["O", 0.167, 0.8418, 0.644], ["O", 0.0399, 0.2773, 0.8882], ["N", 0.619, 0.9747, 0.8347], ["Y", 0.1955, 0.709, 0.6748], ["O", 0.9682, 0.001, 0.9607], ["O", 0.7625, 0.5, 0.7937], ["N", 0.327, 0.1433, 0.6475], ["O", 0.5127, 0.5105, 0.961], ["O", 0.1924, 0.3641, 0.6457], ["B", 0.943, 0.668, 0.8456], ["Y", 0.7685, 0.4095, 0.7431], ["Y", 0.6824, 0.9825, 0.9286], ["O", 0.1521, 0.468, 0.7904], ["Y", 0.5325, 0.3577, 0.8004], ["O", 0.3668, 0.5348, 0.752], ["Y", 0.5018, 0.3486, 0.6732], ["B", 0.7082, 0.2302, 0.9462], ["Y", 0.0144, 0.3413, 0.9349], ["Y", 0.726, 0.3852, 0.8834], ["B", 0.6246, 0.8543, 0.8273]]}, "structure_after_r2scan": {"lattice_angstrom": [[9.567, 5.524, 0.0], [-9.567, 5.524, 0.0], [0.0, 0.0, 46.353]], "sites_fractional": [["Ga", 0.0042, 0.5025, 0.6067], ["Ga", 0.1706, 0.8351, 0.6052], ["Ga", 0.9952, 0.9936, 0.606], ["Ga", 0.1697, 0.3352, 0.607], ["Ga", 0.3332, 0.6677, 0.6063], ["Ga", 0.3275, 0.1603, 0.6078], ["Ga", 0.4972, 0.4964, 0.6061], ["Ga", 0.6663, 0.8364, 0.597], ["Ga", 0.4966, 0.0054, 0.6055], ["Ga", 0.6652, 0.3323, 0.6075], ["Ga", 0.8372, 0.6703, 0.5978], ["Ga", 0.8309, 0.1616, 0.6097], ["N", 0.1676, 0.6666, 0.5914], ["N", 0.3322, 0.0002, 0.5902], ["N", 0.1621, 0.1636, 0.5929], ["N", 0.3357, 0.5027, 0.5915], ["N", 0.4994, 0.8376, 0.5917], ["N", 0.4982, 0.3309, 0.5924], ["N", 0.6662, 0.6666, 0.5913], ["N", 0.8347, 0.001, 0.5906], ["N", 0.6687, 0.1683, 0.5926], ["N", 0.8338, 0.5001, 0.5923], ["N", 0.0037, 0.8342, 0.5899], ["N", 0.9983, 0.3319, 0.5932], ["Ga", 0.1665, 0.6665, 0.5497], ["Ga", 0.3333, 0.0008, 0.5492], ["Ga", 0.1672, 0.1671, 0.5505], ["Ga", 0.3328, 0.4999, 0.5498], ["Ga", 0.4969, 0.8341, 0.5488], ["Ga", 0.4993, 0.3317, 0.5503], ["Ga", 0.6648, 0.6646, 0.5478], ["Ga", 0.8363, 0.0035, 0.5486], ["Ga", 0.6676, 0.167, 0.5505], ["Ga", 0.8334, 0.4972, 0.5492], ["Ga", 0.003, 0.8357, 0.5482], ["Ga", 0.9999, 0.3326, 0.5508], ["N", 0.0, 0.5, 0.5355], ["N", 0.1667, 0.8333, 0.5355], ["N", 0.0, 0.0, 0.5355], ["N", 0.1667, 0.3333, 0.5355], ["N", 0.3333, 0.6667, 0.5355], ["N", 0.3333, 0.1667, 0.5355], ["N", 0.5, 0.5, 0.5355], ["N", 0.6667, 0.8333, 0.5355], ["N", 0.5, 0.0, 0.5355], ["N", 0.6667, 0.3333, 0.5355], ["N", 0.8333, 0.6667, 0.5355], ["N", 0.8333, 0.1667, 0.5355], ["Ga", 0.0, 0.5, 0.4932], ["Ga", 0.1667, 0.8333, 0.4932], ["Ga", 0.0, 0.0, 0.4932], ["Ga", 0.1667, 0.3333, 0.4932], ["Ga", 0.3333, 0.6667, 0.4932], ["Ga", 0.3333, 0.1667, 0.4932], ["Ga", 0.5, 0.5, 0.4932], ["Ga", 0.6667, 0.8333, 0.4932], ["Ga", 0.5, 0.0, 0.4932], ["Ga", 0.6667, 0.3333, 0.4932], ["Ga", 0.8333, 0.6667, 0.4932], ["Ga", 0.8333, 0.1667, 0.4932], ["N", 0.1667, 0.6667, 0.4794], ["N", 0.3333, 1.0, 0.4794], ["N", 0.1667, 0.1667, 0.4794], ["N", 0.3333, 0.5, 0.4794], ["N", 0.5, 0.8333, 0.4794], ["N", 0.5, 0.3333, 0.4794], ["N", 0.6667, 0.6667, 0.4794], ["N", 0.8333, 1.0, 0.4794], ["N", 0.6667, 0.1667, 0.4794], ["N", 0.8333, 0.5, 0.4794], ["N", 0.0, 0.8333, 0.4794], ["N", 1.0, 0.3333, 0.4794], ["Ga", 0.1667, 0.6667, 0.4372], ["Ga", 0.3333, 1.0, 0.4372], ["Ga", 0.1667, 0.1667, 0.4372], ["Ga", 0.3333, 0.5, 0.4372], ["Ga", 0.5, 0.8333, 0.4372], ["Ga", 0.5, 0.3333, 0.4372], ["Ga", 0.6667, 0.6667, 0.4372], ["Ga", 0.8333, 1.0, 0.4372], ["Ga", 0.6667, 0.1667, 0.4372], ["Ga", 0.8333, 0.5, 0.4372], ["Ga", 0.0, 0.8333, 0.4372], ["Ga", 1.0, 0.3333, 0.4372], ["N", 0.0, 0.5, 0.4234], ["N", 0.1667, 0.8333, 0.4234], ["N", 0.0, 0.0, 0.4234], ["N", 0.1667, 0.3333, 0.4234], ["N", 0.3333, 0.6667, 0.4234], ["N", 0.3333, 0.1667, 0.4234], ["N", 0.5, 0.5, 0.4234], ["N", 0.6667, 0.8333, 0.4234], ["N", 0.5, 0.0, 0.4234], ["N", 0.6667, 0.3333, 0.4234], ["N", 0.8333, 0.6667, 0.4234], ["N", 0.8333, 0.1667, 0.4234], ["Ga", 0.0, 0.5, 0.3812], ["Ga", 0.1667, 0.8333, 0.3812], ["Ga", 0.0, 0.0, 0.3812], ["Ga", 0.1667, 0.3333, 0.3812], ["Ga", 0.3333, 0.6667, 0.3812], ["Ga", 0.3333, 0.1667, 0.3812], ["Ga", 0.5, 0.5, 0.3812], ["Ga", 0.6667, 0.8333, 0.3812], ["Ga", 0.5, 0.0, 0.3812], ["Ga", 0.6667, 0.3333, 0.3812], ["Ga", 0.8333, 0.6667, 0.3812], ["Ga", 0.8333, 0.1667, 0.3812], ["N", 0.1667, 0.6667, 0.3674], ["N", 0.3333, 1.0, 0.3674], ["N", 0.1667, 0.1667, 0.3674], ["N", 0.3333, 0.5, 0.3674], ["N", 0.5, 0.8333, 0.3674], ["N", 0.5, 0.3333, 0.3674], ["N", 0.6667, 0.6667, 0.3674], ["N", 0.8333, 1.0, 0.3674], ["N", 0.6667, 0.1667, 0.3674], ["N", 0.8333, 0.5, 0.3674], ["N", 0.0, 0.8333, 0.3674], ["N", 1.0, 0.3333, 0.3674], ["H", 0.3333, 1.0, 0.3454], ["H", 0.1667, 0.1667, 0.3454], ["H", 0.3333, 0.5, 0.3454], ["H", 0.5, 0.8333, 0.3454], ["H", 0.6667, 0.6667, 0.3454], ["H", 0.6667, 0.1667, 0.3454], ["H", 0.8333, 0.5, 0.3454], ["H", 0.0, 0.8333, 0.3454], ["H", 1.0, 0.3333, 0.3454], ["Ga", 0.0137, 0.5063, 0.9965], ["Ga", 0.169, 0.8406, 0.9945], ["Ga", 0.9938, 0.0002, 0.9993], ["Ga", 0.1635, 0.3291, 0.0001], ["Ga", 0.3283, 0.6626, 0.009], ["Ga", 0.3311, 0.1676, 0.9983], ["Ga", 0.5035, 0.5026, 0.0009], ["Ga", 0.6674, 0.8354, 0.9995], ["Ga", 0.498, 0.9952, 0.0007], ["Ga", 0.6662, 0.3305, 0.0003], ["Ga", 0.839, 0.6605, 0.001], ["Ga", 0.8281, 0.1702, 0.9975], ["N", 0.1681, 0.6763, 0.0147], ["N", 0.3333, 0.0027, 0.0126], ["N", 0.1659, 0.1647, 0.0137], ["N", 0.3326, 0.4965, 0.0145], ["N", 0.4998, 0.8292, 0.0149], ["N", 0.4995, 0.3335, 0.0132], ["N", 0.6719, 0.6693, 0.0134], ["N", 0.8287, 0.004, 0.0134], ["N", 0.6622, 0.1627, 0.0144], ["N", 0.8383, 0.493, 0.0136], ["N", 0.0019, 0.8343, 0.0127], ["N", 0.9994, 0.3331, 0.0129], ["Ga", 0.1636, 0.6683, 0.0565], ["Ga", 0.3322, 0.9999, 0.0549], ["Ga", 0.1667, 0.1658, 0.0556], ["Ga", 0.333, 0.4972, 0.057], ["Ga", 0.5022, 0.835, 0.0571], ["Ga", 0.4997, 0.3321, 0.0555], ["Ga", 0.6682, 0.6678, 0.0557], ["Ga", 0.8332, 0.0016, 0.0553], ["Ga", 0.6669, 0.1663, 0.0559], ["Ga", 0.8343, 0.4984, 0.0555], ["Ga", 0.0013, 0.8341, 0.0549], ["Ga", 0.999, 0.3332, 0.055], ["N", 0.0, 0.5, 0.0698], ["N", 0.1667, 0.8333, 0.0698], ["N", 0.0, 0.0, 0.0698], ["N", 0.1667, 0.3333, 0.0698], ["N", 0.3333, 0.6667, 0.0698], ["N", 0.3333, 0.1667, 0.0698], ["N", 0.5, 0.5, 0.0698], ["N", 0.6667, 0.8333, 0.0698], ["N", 0.5, 0.0, 0.0698], ["N", 0.6667, 0.3333, 0.0698], ["N", 0.8333, 0.6667, 0.0698], ["N", 0.8333, 0.1667, 0.0698], ["Ga", 0.0, 0.5, 0.1121], ["Ga", 0.1667, 0.8333, 0.1121], ["Ga", 0.0, 0.0, 0.1121], ["Ga", 0.1667, 0.3333, 0.1121], ["Ga", 0.3333, 0.6667, 0.1121], ["Ga", 0.3333, 0.1667, 0.1121], ["Ga", 0.5, 0.5, 0.1121], ["Ga", 0.6667, 0.8333, 0.1121], ["Ga", 0.5, 0.0, 0.1121], ["Ga", 0.6667, 0.3333, 0.1121], ["Ga", 0.8333, 0.6667, 0.1121], ["Ga", 0.8333, 0.1667, 0.1121], ["N", 0.1667, 0.6667, 0.1259], ["N", 0.3333, 1.0, 0.1259], ["N", 0.1667, 0.1667, 0.1259], ["N", 0.3333, 0.5, 0.1259], ["N", 0.5, 0.8333, 0.1259], ["N", 0.5, 0.3333, 0.1259], ["N", 0.6667, 0.6667, 0.1259], ["N", 0.8333, 1.0, 0.1259], ["N", 0.6667, 0.1667, 0.1259], ["N", 0.8333, 0.5, 0.1259], ["N", 0.0, 0.8333, 0.1259], ["N", 1.0, 0.3333, 0.1259], ["Ga", 0.1667, 0.6667, 0.1681], ["Ga", 0.3333, 1.0, 0.1681], ["Ga", 0.1667, 0.1667, 0.1681], ["Ga", 0.3333, 0.5, 0.1681], ["Ga", 0.5, 0.8333, 0.1681], ["Ga", 0.5, 0.3333, 0.1681], ["Ga", 0.6667, 0.6667, 0.1681], ["Ga", 0.8333, 1.0, 0.1681], ["Ga", 0.6667, 0.1667, 0.1681], ["Ga", 0.8333, 0.5, 0.1681], ["Ga", 0.0, 0.8333, 0.1681], ["Ga", 1.0, 0.3333, 0.1681], ["N", 0.0, 0.5, 0.1819], ["N", 0.1667, 0.8333, 0.1819], ["N", 0.0, 0.0, 0.1819], ["N", 0.1667, 0.3333, 0.1819], ["N", 0.3333, 0.6667, 0.1819], ["N", 0.3333, 0.1667, 0.1819], ["N", 0.5, 0.5, 0.1819], ["N", 0.6667, 0.8333, 0.1819], ["N", 0.5, 0.0, 0.1819], ["N", 0.6667, 0.3333, 0.1819], ["N", 0.8333, 0.6667, 0.1819], ["N", 0.8333, 0.1667, 0.1819], ["Ga", 0.0, 0.5, 0.2241], ["Ga", 0.1667, 0.8333, 0.2241], ["Ga", 0.0, 0.0, 0.2241], ["Ga", 0.1667, 0.3333, 0.2241], ["Ga", 0.3333, 0.6667, 0.2241], ["Ga", 0.3333, 0.1667, 0.2241], ["Ga", 0.5, 0.5, 0.2241], ["Ga", 0.6667, 0.8333, 0.2241], ["Ga", 0.5, 0.0, 0.2241], ["Ga", 0.6667, 0.3333, 0.2241], ["Ga", 0.8333, 0.6667, 0.2241], ["Ga", 0.8333, 0.1667, 0.2241], ["N", 0.1667, 0.6667, 0.2379], ["N", 0.3333, 1.0, 0.2379], ["N", 0.1667, 0.1667, 0.2379], ["N", 0.3333, 0.5, 0.2379], ["N", 0.5, 0.8333, 0.2379], ["N", 0.5, 0.3333, 0.2379], ["N", 0.6667, 0.6667, 0.2379], ["N", 0.8333, 1.0, 0.2379], ["N", 0.6667, 0.1667, 0.2379], ["N", 0.8333, 0.5, 0.2379], ["N", 0.0, 0.8333, 0.2379], ["N", 1.0, 0.3333, 0.2379], ["H", 0.3333, 1.0, 0.2599], ["H", 0.1667, 0.1667, 0.2599], ["H", 0.3333, 0.5, 0.2599], ["H", 0.5, 0.8333, 0.2599], ["H", 0.6667, 0.6667, 0.2599], ["H", 0.6667, 0.1667, 0.2599], ["H", 0.8333, 0.5, 0.2599], ["H", 0.0, 0.8333, 0.2599], ["H", 1.0, 0.3333, 0.2599], ["O", 0.6642, 0.9838, 0.702], ["Y", 0.8484, 0.5295, 0.6766], ["O", 0.1784, 0.0095, 0.741], ["O", 0.9577, 0.002, 0.7015], ["O", 0.1937, 0.1969, 0.9016], ["N", 0.1853, 0.8525, 0.9528], ["O", 0.9837, 0.5488, 0.7553], ["Y", 0.4428, 0.5397, 0.8603], ["N", 0.4915, 0.5262, 0.8126], ["Y", 0.3626, 0.5369, 0.6729], ["N", 0.5085, 0.8524, 0.7408], ["N", 0.0902, 0.5437, 0.9588], ["Y", 0.6956, 0.6752, 0.9405], ["O", 0.7734, 0.7529, 0.7551], ["N", 0.803, 0.1919, 0.9566], ["N", 0.8796, 0.0763, 0.7874], ["O", 0.5933, 0.8067, 0.7976], ["Y", 0.0975, 0.9887, 0.9302], ["O", 0.5647, 0.7395, 0.6989], ["Y", 0.9606, 0.9887, 0.7504], ["Y", 0.1233, 0.2563, 0.8057], ["O", 0.1046, 0.2393, 0.7508], ["Y", 0.32, 0.8297, 0.87], ["B", 0.0119, 0.9174, 0.8205], ["O", 0.2826, 0.0044, 0.8958], ["Y", 0.3055, 0.2572, 0.7426], ["Y", 0.4177, 0.0629, 0.9334], ["O", 0.6787, 0.5028, 0.7037], ["Y", 0.7998, 0.7879, 0.8764], ["O", 0.6491, 0.1864, 0.918], ["N", 0.803, 0.254, 0.7698], ["B", 0.1745, 0.3039, 0.8857], ["O", 0.509, 0.1282, 0.7926], ["O", 0.8303, 0.6204, 0.9623], ["O", 0.513, 0.5102, 0.6451], ["O", 0.0214, 0.6186, 0.8392], ["O", 0.4822, 0.0278, 0.6449], ["O", 0.0368, 0.9121, 0.7911], ["O", 0.9432, 0.923, 0.6428], ["O", 0.6368, 0.2889, 0.9608], ["Y", 0.5464, 0.1251, 0.8385], ["Y", 0.1266, 0.4487, 0.7432], ["B", 0.573, 0.8551, 0.714], ["O", 0.4853, 0.9527, 0.9619], ["Y", 0.2637, 0.1307, 0.8614], ["O", 0.4571, 0.8855, 0.9073], ["Y", 0.3704, 0.6198, 0.7946], ["N", 0.0221, 0.7382, 0.695], ["B", 0.4104, 0.0869, 0.6587], ["O", 0.6033, 0.6038, 0.8975], ["O", 0.2617, 0.4457, 0.9001], ["O", 0.4535, 0.1232, 0.6876], ["O", 0.4916, 0.2835, 0.8565], ["O", 0.0099, 0.5136, 0.6466], ["Y", 0.7322, 0.6923, 0.8016], ["Y", 0.6705, 0.158, 0.6783], ["O", 0.3058, 0.9769, 0.8361], ["O", 0.3461, 0.6886, 0.6451], ["Y", 0.9246, 0.4409, 0.8058], ["Y", 0.9886, 0.6412, 0.93], ["O", 0.2719, 0.7685, 0.7206], ["Y", 0.6107, 0.0037, 0.78], ["O", 0.9181, 0.792, 0.9143], ["Y", 0.791, 0.9304, 0.673], ["O", 0.7938, 0.9773, 0.8917], ["N", 0.9299, 0.7903, 0.8359], ["O", 0.0598, 0.0465, 0.8337], ["O", 0.6788, 0.3483, 0.6472], ["B", 0.8627, 0.1796, 0.777], ["O", 0.3159, 0.6395, 0.8479], ["Y", 0.8462, 0.1365, 0.8547], ["O", 0.1759, 0.68, 0.9], ["Y", 0.0057, 0.3342, 0.6702], ["O", 0.3216, 0.1688, 0.957], ["N", 0.8219, 0.1287, 0.6495], ["O", 0.1728, 0.329, 0.9606], ["Y", 0.3405, 0.3603, 0.9351], ["N", 0.7622, 0.2824, 0.849], ["O", 0.6457, 0.7672, 0.8442], ["B", 0.3678, 0.817, 0.743], ["O", 0.1726, 0.5037, 0.6955], ["O", 0.0067, 0.3239, 0.832], ["O", 0.2962, 0.2095, 0.7912], ["O", 0.6522, 0.8264, 0.9594], ["O", 0.3823, 0.3922, 0.703], ["Y", 0.0926, 0.4889, 0.8688], ["O", 0.234, 0.3209, 0.856], ["Y", 0.0845, 0.7633, 0.7398], ["Y", 0.2768, 0.9998, 0.7897], ["Y", 0.1046, 0.9545, 0.6754], ["O", 0.9195, 0.4442, 0.9053], ["O", 0.537, 0.3781, 0.7531], ["Y", 0.5726, 0.5847, 0.7335], ["O", 0.8176, 0.5887, 0.8641], ["Y", 0.2984, 0.7363, 0.9408], ["N", 0.8399, 0.3506, 0.7], ["O", 0.3149, 0.8315, 0.77], ["O", 0.1681, 0.8402, 0.6439], ["O", 0.0303, 0.2739, 0.8875], ["N", 0.6122, 0.9723, 0.8337], ["Y", 0.1921, 0.7042, 0.6748], ["O", 0.9731, 0.0046, 0.961], ["O", 0.7553, 0.5003, 0.794], ["N", 0.3266, 0.1412, 0.6479], ["O", 0.5049, 0.5129, 0.9613], ["O", 0.1896, 0.3605, 0.6459], ["B", 0.9284, 0.6649, 0.8456], ["Y", 0.7608, 0.4079, 0.7436], ["Y", 0.6722, 0.9834, 0.9276], ["O", 0.1449, 0.4693, 0.7897], ["Y", 0.5257, 0.3558, 0.8013], ["O", 0.3577, 0.5229, 0.7516], ["Y", 0.5017, 0.3449, 0.674], ["B", 0.7045, 0.2314, 0.9464], ["Y", 0.01, 0.34, 0.9344], ["Y", 0.7172, 0.3798, 0.8827], ["B", 0.615, 0.8501, 0.8269]]}, "definitions": "The barrier for holes is the channel's valence edge less the insulator's, and that for electrons is the insulator's conduction edge less the channel's. By our own rule, the glass's valence edge passes over one filled level for every 20 anions, which in oxides usually puts it 0.2 to 0.7 eV under the highest, and with nitrogen can put it further. Its conduction edge passes over up to as many empty levels that are spread over fewer than ten atoms.", "run_times": ["r²SCAN and HSE06 on the channel's crystal (4 atoms): 11 s on 16 vCPUs (Intel Xeon).", "melt, quench and vibrations of the glass with PET-MAD, 6 runs (104 atoms): 889 to 1,071 s each on 4 vCPUs (Intel Xeon).", "r²SCAN relaxation of the glass in the DFT code, 6 runs (104 atoms): 426 to 1,480 s each on 16 vCPUs (Intel Xeon).", "levels of the glass in the DFT code, once with HSE06 and twice with dielectric-dependent PBE0, 6 runs (104 atoms): 268 to 472 s each on 16 vCPUs (Intel Xeon).", "melt and quench of the insulator on the channel with PET-MAD, 10 runs (285 atoms): 493 to 1,374 s each on 16 vCPUs (AMD EPYC, Intel Xeon).", "r²SCAN relaxation of the stack in the DFT code, 10 runs (375 atoms): 441 to 1,314 s each on 16 vCPUs (Intel Xeon)."]}